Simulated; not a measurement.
{"formula": "CaMg3Sn2", "space_group": "C2/m", "property": "Bader charges", "method": {"name": "r²SCAN, with Bader's analysis of the density", "program": "our DFT code", "known_error": "In our tests on over 100 crystals, our DFT code's and VASP's mean charges of an element differed by 0.01 e in the median, and by about 0.3 e at most, in perchlorates, where our DFT code's match a calculation with all the electrons."}, "notes": ["Sites are numbered by element in the order of the structure's list, and are given only where an element's atoms differ by 0.05 e or more.", "A Bader charge is not an oxidation state: in a salt it's usually smaller, and in an alloy it also counts how the atoms share the space.", "Our own script averages the atoms' charges, and gives any maximum of the density on a bond between two like atoms of a non-metal or metalloid to those atoms.", "Electrons between the atoms, as in an electride, count as an atom's unless the density has a maximum there.", "The values leave out spin–orbit coupling."], "structure": {"cell": {"a": 18.779, "b": 4.509, "c": 11.457, "beta": 104.35}, "sites": [["Ca", "2a", 0, 0, 0], ["Ca", "4i", 0.1516, 0, 0.7003], ["Mg", "2d", 0, 0.5, 0.5], ["Mg", "4i", 0.0413, 0, 0.3467], ["Mg", "4i", 0.2125, 0, 0.3899], ["Mg", "4i", 0.3222, 0, 0.027], ["Mg", "4i", 0.3798, 0, 0.7907], ["Sn", "4i", 0.1974, 0, 0.1365], ["Sn", "4i", 0.3575, 0, 0.5263], ["Sn", "4i", 0.4622, 0, 0.2041]], "relaxed_in": "r²SCAN", "starting_structure": "a calculated one from the Alexandria database"}, "values": {"mean_charges_e": {"Ca": 1.41, "Mg": 1.41, "Sn": -2.83}, "charges_of_unlike_sites_e": {"Mg1": 1.3, "Mg2": 1.32, "Mg3": 1.47, "Mg4": 1.46, "Mg5": 1.45, "Sn1": -2.86, "Sn2": -3.02, "Sn3": -2.6}, "mean_basin_volumes_Å3": {"Ca": 17.2, "Mg": 8.7, "Sn": 56.6}}, "ground_state": {"method": "r²SCAN", "program": "our DFT code", "energy_above_hull_meV_per_atom": 89, "magnetic_order": "none"}, "run_times": {"this_property": ["Our DFT code, r²SCAN single point with Bader charges (18 atoms, 240 k-points): 19 s on 16 vCPUs (AMD EPYC)."]}}